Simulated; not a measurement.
{"formula": "Rh4SbAs3", "space_group": "Pm", "property": "band gap", "method": {"name": "HSE06, without phonons or spin–orbit coupling, but for the values that name the coupling", "program": "dft", "known_error": "In our tests HSE06 closed several narrow gaps, of up to 0.3 eV, and an optical one of 0.75 eV. A zero can also be false where the real crystal has a lower symmetry."}, "structure": {"cell": {"a": 5.756, "b": 3.67, "c": 6.214, "beta": 90.1}, "sites": [["Rh", "1a", 0, 0, 0], ["Rh", "1a", 0.4897, 0, 0.9053], ["Rh", "1b", 0.0079, 0.5, 0.4043], ["Rh", "1b", 0.4872, 0.5, 0.533], ["Sb", "1a", 0.6861, 0, 0.2983], ["As", "1a", 0.1876, 0, 0.6255], ["As", "1b", 0.2891, 0.5, 0.1164], ["As", "1b", 0.791, 0.5, 0.7974]], "relaxed_in": "r²SCAN", "starting_structure": "a calculated one from the Open Quantum Materials Database"}, "values": {"band_gap_eV": 0.0, "band_gap_with_spin_orbit_eV": 0.0}, "ground_state": {"method": "r²SCAN", "program": "dft", "energy_above_hull_meV_per_atom": 40, "band_gap_eV": 0.0, "band_gap_with_spin_orbit_eV": 0.0, "magnetic_order": "none"}, "notes_on_the_results": {"notes": ["When HSE06 is made self-consistent with spin–orbit coupling, there is still no gap."]}, "run_times": {"this_property": ["HSE06 single point with band energies (8 atoms, 128 k-points, bands at 8 k-points): 33 s on 16 vCPUs (AMD EPYC).", "r²SCAN+SOC single point with band energies (8 atoms, 216 k-points, with a search for the band edges over many further k-points): 33 s on 16 vCPUs (AMD EPYC).", "HSE06+SOC single point with band energies (8 atoms, 128 k-points, bands at 4 k-points): 3.1 min on 32 vCPUs (AMD EPYC).", "Together these used 1.9 vCPU-hours."]}}